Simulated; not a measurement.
{"formula": "Ti4IrIn", "space_group": "C2/m", "property": "Bader charges", "method": {"name": "r²SCAN, with Bader's analysis of the density", "program": "our DFT code", "known_error": "In our tests on over 100 crystals, our DFT code's and VASP's mean charges of an element differed by 0.01 e in the median, and by about 0.3 e at most, in perchlorates, where our DFT code's match a calculation with all the electrons."}, "notes": ["Sites are numbered by element in the order of the structure's list, and are given only where an element's atoms differ by 0.05 e or more.", "A Bader charge is not an oxidation state: in a salt it's usually smaller, and in an alloy it also counts how the atoms share the space.", "Our own script averages the atoms' charges, and gives any maximum of the density on a bond between two like atoms of a non-metal or metalloid to those atoms.", "Electrons between the atoms, as in an electride, count as an atom's unless the density has a maximum there.", "The values leave out spin–orbit coupling."], "values": {"mean_charges_e": {"Ti": 0.76, "Ir": -2.1, "In": -0.93}, "charges_of_unlike_sites_e": {"Ti1": 0.69, "Ti2": 0.82}, "mean_basin_volumes_Å3": {"Ti": 13.2, "Ir": 24.9, "In": 22.9}}, "structure": {"cell": {"a": 10.318, "b": 3.152, "c": 6.515, "beta": 108.24}, "sites": [["Ti", "4i", 0.3296, 0, 0.6826], ["Ti", "4i", 0.339, 0, 0.1487], ["Ir", "2a", 0, 0, 0], ["In", "2c", 0, 0, 0.5]], "relaxed_in": "r²SCAN", "starting_structure": "a calculated one from the Alexandria database"}, "ground_state": {"method": "r²SCAN", "program": "our DFT code", "energy_above_hull_meV_per_atom": 66, "magnetic_order": "none"}, "run_times": {"this_property": ["Our DFT code, r²SCAN single point with Bader charges (6 atoms, 972 k-points): 35 s on 4 vCPUs (AMD EPYC)."]}}